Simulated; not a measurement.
{"formula": "YTa3N6", "space_group": "P2_1/m", "property": "elastic stiffness", "method": {"name": "r²SCAN, from the stresses under small strains with the atoms relaxed, at 0 K", "program": "dft", "known_error": "In our tests of r²SCAN on semiconductors and insulators without moments, the bulk modulus was typically 6% from the measured one (167 crystals), and the shear modulus 4%, mostly too high (57)."}, "notes": ["The values leave out spin–orbit coupling."], "caution": "Some of these results are doubtful; see the notes after them.", "structure": {"cell": {"a": 8.531, "b": 3.151, "c": 8.862, "beta": 107.64}, "sites": [["Y", "2e", 0.0761, 0.25, 0.1959], ["Ta", "2e", 0.1641, 0.25, 0.5853], ["Ta", "2e", 0.4849, 0.25, 0.3273], ["Ta", "2e", 0.6807, 0.25, 0.0098], ["N", "2e", 0.1389, 0.25, 0.9496], ["N", "2e", 0.3866, 0.25, 0.5332], ["N", "2e", 0.4719, 0.25, 0.0956], ["N", "2e", 0.6928, 0.25, 0.767], ["N", "2e", 0.7542, 0.25, 0.2732], ["N", "2e", 0.9259, 0.25, 0.5918]], "relaxed_in": "r²SCAN", "starting_structure": "a calculated one from the Alexandria database"}, "values": {"bulk_modulus_GPa": null, "shear_modulus_GPa": null, "young_modulus_GPa": null, "poisson_ratio": null, "elastically_stable": null, "elastic_constants_GPa": null, "density_g_per_cm3": 10.5}, "ground_state": {"method": "r²SCAN", "program": "dft", "energy_above_hull_meV_per_atom": 58, "magnetic_order": "none"}, "notes_on_the_results": {"notes": ["Two cells with opposite strains lie on average 0.18 meV per atom lower than they would if their stress were linear in the strain, so the stresses give no reliable elastic constants. That happens where the structure is a shallow saddle at 0 K, so that a small strain of either sign tips its atoms off their places.", "A linear fit to the stresses all the same gives, in GPa, C₁₁ = 420, C₁₂ = 151, C₁₃ = 166, C₂₂ = 489, C₂₃ = 168, C₃₃ = 407, C₄₄ = 51.7, C₅₅ = 144, C₆₆ = 117, C₁₅ = 25.1, C₂₅ = −20.3, C₃₅ = −22.5, C₄₆ = −62.8 (atoms relaxed under strains of about 1%, x along a and y in the plane of a and b). Hill's mean of those gives a bulk modulus of 253 GPa and a shear modulus of 83.2 GPa. These numbers may be far off, and don't count as results.", "The remaining notes are on the crystal's structure and ground state.", "At its size, the gap in r²SCAN is typically 20 to 40% too narrow, by our tests, and can be under half the real one."]}, "run_times": {"this_property": ["r²SCAN relaxation in a fixed cell for the elastic constants, 4 runs (20 atoms, 224 k-points): from 58 s to 6.2 min (both of those: 6 steps) on 4 vCPUs, summing to 12 min.", "r²SCAN relaxation in a fixed cell for the elastic constants, 5 runs (20 atoms, 224 k-points): from 25 s (3 steps) to 2.2 min (9 steps) on 16 vCPUs, summing to 7.5 min.", "r²SCAN single point for the elastic constants (20 atoms, 224 k-points): 11 s on 16 vCPUs (AMD EPYC).", "Together these used 2.8 vCPU-hours."]}}